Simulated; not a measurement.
{"what": "Modifying a surface, as before an etch: added O, on Si₀.₅Ge₀.₅(100)-(2×1), with one Cl on each dimer atom", "coverage": "16 O atoms in the cell, which is 13.1 per nm², or 2 for each (1×1) cell of the unreconstructed face", "series": "The coverage changes, through 1, 2, 4, 8, 16 and 24 in the cell.", "method": "Plane-wave PAW DFT in our DFT code, with a smooth cutoff centred on 570 eV, a Γ-centred 3×3 mesh, a dipole correction, and Gaussian smearing of 0.02 eV, extrapolated to zero. Slabs and gases were relaxed in r²SCAN+rVV10. RPBE, rev-vdW-DF2 and HSE06 are single points on the r²SCAN+rVV10 structures and lattice, and of those only rev-vdW-DF2 has dispersion. The cell keeps the untreated lattice, so a modified layer can be strained. Energies have no zero-point, thermal or spin–orbit terms, and none is a barrier. Each slab's energy had a search for lower electronic states, spin-polarised ones included (a lighter one in HSE06). Each gas is the lowest of a few shapes, in each functional's own lowest spin, which needn't be the measured ground state.", "starting_surface": "Cl₈Ge₂₈H₁₆Si₂₈, over 122.5 Å². The slab was cut from the bulk crystal, with 7 atomic layers and an H-capped back. The lowest 2 layers and their H are held. The alloy is one random arrangement, with each layer half Ge and every dimer Si–Ge, whereas Ge gathers at a real face.", "search": "Basin hopping with short anneals, on the learned potentials PET-MAD-XS and PET-MAD-S (1.6), which have no spin, tried 14,046 structures, with the added atoms on the surface, in its bonds and beneath it. From the lowest, 200 more were tried on another learned potential. The lowest structures at a neighbouring coverage (after a further search) were also tried here, first on a learned potential. The structure shown was missed by this coverage's own search, and found by a further search from a neighbouring coverage's lowest. The surface's own atoms could move, but none was added or lost. A structure didn't count if a molecule had come off, if two like added atoms had bonded, if one lay among the held atoms, or if it stood over 6 Å above the starting top. In a rebuilt layer Si and Ge could change places, so its mean, and its step from a plain overlayer, can include that gain. DFT calculated 28 of them and relaxed 23, with PET-MAD-S choosing the optimiser's steps. The lowest in this cell needn't be the real surface's form, nor one that it can reach.", "known_errors": "This kind's check against measurements passed for structures, and missed for energies and levels. In r²SCAN+rVV10, 25 bond lengths of adatoms on metals, Si and Ge were off by a mean 1.3% (0.03 Å), and the commonest site was right in all 30 layers, though for I on Ni(100) the lowest structure was a rebuilt one, and not the measured overlayer. It overbound H, O, Cl and I on metals by a mean 12% of the bond to the free atom (0.41 eV in 14 cases, against a mark of 8%), and by 28% in the four with a halogen. On those 14, rev-vdW-DF2 erred by 12% and RPBE by 5%. They take the lowest calculated coverage, which can be below the measured one. In r²SCAN+rVV10, eight changes of a work function, ionisation energy or electron affinity were off by a mean 38% (0.51 eV, against a mark of 25%), and 11 of 12 measured signs were right. The largest error was 87% (2.6 eV), for O on diamond, where the search found a rebuilt layer that the real surface needn't have. No binding energy was checked on a semiconductor. Against nine measured enthalpies of reactions among main-group gases, the bare electronic energies were off by a mean 2% (0.16 eV) in r²SCAN+rVV10, 8% in RPBE, 5% in rev-vdW-DF2 and 2% in HSE06. Against four of tungsten's fluorides, which also lack spin–orbit coupling, r²SCAN+rVV10 overbound by a mean 7% (0.9 eV). Removal energies haven't been checked against measurements, and aren't etch rates. They can jump by several eV between coverages, with how well the hole heals. Of about 1,600 whose remaining atoms another calculation also reached, a fifth were over 10% lower with the rest in its lowest known form. RPBE's removal energies can be far below the others'. In one test each on Si, TiN and HfO₂, relaxing the slabs in RPBE at its own volume raised them by 1, 5 and 19% (up to 0.65 eV), which closed under a fifth of that difference. A second search, twice as hard and from another seed, ended over 0.05 eV a cell above or below the first in 3 of 78 plain overlayers, and in 33 of 76 rebuilt layers. Those 33 differed by a median 3% of the mean reaction energy (0.04 eV), and four by over 10%. On the same structures and one k-point, VASP differed from our DFT code by a mean 0.7% in both 173 reaction energies (0.01 eV) and 100 removal energies (0.03 eV). Lower structures can still have been missed. A rebuilt layer's shift of levels depends on the structure that its search ended in, which all the methods share. In 76 such layers a second search moved it by a mean 22% (0.24 eV) in r²SCAN+rVV10, and by up to 2 eV, with a change of sign. It moved 78 plain overlayers' shifts by a mean 4%, and seven of those by 0.05 to 0.5 eV.", "lowest_structure_in_r²SCAN+rVV10": "Back bonds broken in the cell: 26. Added atoms that lie beneath a neighbour: 10. Atoms other than H, N, O, S and halogens that lie over 1.2 Å from the starting places that they best match: 5 Ge (up to 5.0 Å) and 7 Si (up to 5.6 Å; 5 lifted by over 1.5 Å, and at most 4.3). With so many moved, another matching of the atoms could give far fewer broken and new bonds. New bonds among the surface's own atoms: 3 Ge–Si and 6 Ge–Ge.", "reaction_energies_eV (negative is downhill)": [{"reaction": "1/2 O₂(g) → O(surface)", "mean_from_the_starting_surface": {"r²SCAN+rVV10": -4.1, "RPBE": -3.46, "rev-vdW-DF2": -3.9, "HSE06": -3.9}, "methods_on_its_sign": "they agree", "mean_from_8_to_16_in_the_cell": {"r²SCAN+rVV10": -4.07, "RPBE": -3.35, "rev-vdW-DF2": -3.81, "HSE06": -3.88}}, {"reaction": "O(g) → O(surface)", "mean_from_the_starting_surface": {"r²SCAN+rVV10": -6.93, "RPBE": -6.36, "rev-vdW-DF2": -6.98, "HSE06": -6.62}, "methods_on_its_sign": "they agree"}, {"reaction": "H₂O(g) → O(surface) + H₂(g)", "mean_from_the_starting_surface": {"r²SCAN+rVV10": -1.61, "RPBE": -1.1, "rev-vdW-DF2": -1.48, "HSE06": -1.29}, "methods_on_its_sign": "they agree"}], "taking_off_an_atom": {"about": "The energy to take one atom of the surface into the gas, alone or with ligands from within 5 Å. PET-MAD-S ranked up to 12 unlike atoms that have enough within that reach, mostly with only their own and the nearest others, and DFT relaxed what the easiest of those left behind. That had no further search, so each value is an upper bound on its reaction's energy in this cell. A lone atom was taken from a modified site. Bonds and moves are net changes, since a like atom can drop into the hole. Only these products were tried.", "from_this_surface": [{"leaves_as": "SiCl₂(g)", "its_unpaired_electrons_in_r²SCAN+rVV10": 0, "energy_eV": {"r²SCAN+rVV10": 8.11, "RPBE": 6.47, "rev-vdW-DF2": 7.3, "HSE06": 7.58}, "methods_on_the_sign": "they agree", "bonds_cut": {"Si–O": 2}, "net_bonds_gained_by_the_rest": {"O–O": 1}, "its_ligands": "It had 2 of its 2 ligands already.", "atoms_tried": 3, "largest_move_of_the_rest_Å": 2.49}, {"leaves_as": "Ge(g)", "its_unpaired_electrons_in_r²SCAN+rVV10": 2, "energy_eV": {"r²SCAN+rVV10": 4.34, "RPBE": 3.78, "rev-vdW-DF2": 4.07, "HSE06": 4.15}, "methods_on_the_sign": "they agree", "bonds_cut": {"Ge–Ge": 2, "Ge–Cl": 1, "Ge–O": 1}, "net_bonds_gained_by_the_rest": {"Ge–O": 1}, "atoms_tried": 2, "largest_move_of_the_rest_Å": 3.0}, {"leaves_as": "SiO(g)", "its_unpaired_electrons_in_r²SCAN+rVV10": 0, "energy_eV": {"r²SCAN+rVV10": 8.43, "RPBE": 7.37, "rev-vdW-DF2": 7.69, "HSE06": 8.35}, "methods_on_the_sign": "they agree", "bonds_cut": {"Si–Cl": 2, "Si–O": 1, "Ge–O": 1}, "net_bonds_gained_by_the_rest": {"Ge–Cl": 2}, "its_ligands": "It had 1 of its 1 ligand already.", "atoms_tried": 3, "largest_move_of_the_rest_Å": 2.65, "doubts": ["Some of these results are doubtful; see the notes after them."], "with_the_rest_in_its_lowest_known_form": {"about": "Another calculation reached a lower structure of the remaining atoms, by taking SiO off the surface with added O (16 in the cell), in another structure of that surface. Getting there from this one may take several hops, which weren't calculated.", "energy_eV": {"r²SCAN+rVV10": 7.27, "RPBE": 6.22, "rev-vdW-DF2": 6.67, "HSE06": 7.1}}, "notes_on_the_results": {"doubts": ["It has little or no gap in r²SCAN+rVV10, and the mesh was chosen for a slab with one."]}}, {"leaves_as": "GeO(g)", "its_unpaired_electrons_in_r²SCAN+rVV10": 0, "energy_eV": {"r²SCAN+rVV10": 4.4, "RPBE": 3.32, "rev-vdW-DF2": 3.65, "HSE06": 4.27}, "methods_on_the_sign": "they agree", "bonds_cut": {"Ge–Ge": 2, "Ge–Cl": 1, "Si–O": 1}, "net_bonds_gained_by_the_rest": {"Ge–Si": 1}, "its_ligands": "It had 1 of its 1 ligand already.", "atoms_tried": 3, "largest_move_of_the_rest_Å": 3.39}], "from_the_starting_surface": [{"leaves_as": "SiCl(g)", "its_unpaired_electrons_in_r²SCAN+rVV10": 1, "energy_eV": {"r²SCAN+rVV10": 5.52, "RPBE": 4.19, "rev-vdW-DF2": 4.82, "HSE06": 5.25}, "methods_on_the_sign": "they agree", "bonds_cut": {"Ge–Si": 3}, "its_ligands": "It had 1 of its 1 ligand already.", "atoms_tried": 5, "largest_move_of_the_rest_Å": 1.07, "with_the_rest_in_its_lowest_known_form": {"about": "Another calculation reached a lower structure of the remaining atoms, from another starting surface on the same held atoms. Getting there from this one may take several hops, which weren't calculated.", "energy_eV": {"r²SCAN+rVV10": 4.73, "RPBE": 3.87, "rev-vdW-DF2": 4.17, "HSE06": 4.58}}}, {"leaves_as": "GeCl(g)", "its_unpaired_electrons_in_r²SCAN+rVV10": 1, "energy_eV": {"r²SCAN+rVV10": 5.09, "RPBE": 3.73, "rev-vdW-DF2": 4.45, "HSE06": 4.82}, "methods_on_the_sign": "they agree", "bonds_cut": {"Ge–Ge": 2, "Ge–Si": 1}, "its_ligands": "It had 1 of its 1 ligand already.", "atoms_tried": 6, "largest_move_of_the_rest_Å": 0.96, "with_the_rest_in_its_lowest_known_form": {"about": "Another calculation reached a lower structure of the remaining atoms, from another starting surface on the same held atoms. Getting there from this one may take several hops, which weren't calculated.", "energy_eV": {"r²SCAN+rVV10": 4.63, "RPBE": 3.32, "rev-vdW-DF2": 3.97, "HSE06": 4.39}}}]}, "the_modified_layer": {"about": "All in r²SCAN+rVV10, as means over each group. For the surface's own atoms, two numbers are the values before and after the modification. Bonds are judged by distance. A back bond joins two of the starting surface's atoms, other than H and terminal groups, and counts as broken once it's 25% longer or another atom has gone into it. ICOHP (more negative for a stronger covalent bond, and not a bond energy) and the bond order ICOBI come from our DFT code's own, still provisional projection, and compare only between bonds of the same elements. Bader's charges are left out where their basins are in doubt. Löwdin's depend on the projection, and show only trends.", "added_atoms": [{"atoms": "6 O, bonded to 2 Si, with at least one of those over 0.6 Å above it", "height_over_those_Å": 0.09, "Bader_charge_e": -1.69, "Löwdin_charge_e": -0.82, "O–Si": {"length_Å": 1.621, "ICOHP_eV": -8.79, "ICOBI": 0.75}}, {"atoms": "6 O, bonded to 2 Si", "height_over_those_Å": 0.26, "Bader_charge_e": -1.69, "Löwdin_charge_e": -0.82, "O–Si": {"length_Å": 1.614, "ICOHP_eV": -8.74, "ICOBI": 0.75}}, {"atoms": "4 O, bonded to 1 Ge and 1 Si, with at least one of those over 0.6 Å above it", "height_over_those_Å": 0.15, "Bader_charge_e": -1.5, "Löwdin_charge_e": -0.78, "O–Ge": {"length_Å": 1.778, "range_Å": [1.75, 1.8], "ICOHP_eV": -7.11, "ICOBI": 0.77}, "O–Si": {"length_Å": 1.606, "ICOHP_eV": -9.18, "ICOBI": 0.8}}], "lowest_and_highest_added_atom_over_the_starting_top_Å": [-4.63, 1.69], "mean_distance_to_the_nearest_like_added_atom_Å": {"O": 2.58}, "the_surface's_atoms": [{"atoms": "4 Ge, bonded to 1 O of the added atoms", "rise_Å": 0.1, "Bader_charge_e": [0.06, 0.76], "change_of_Löwdin_charge_e": 0.47, "back_bonds_an_atom": {"before": 3.5, "kept": 1.0, "broken": 2.5, "new": {"Ge": 1.2, "Si": 0.2}}, "kept_back_bonds": {"to": "Ge, Si", "length_Å": [2.434, 2.403], "ICOHP_eV": [-5.19, -5.57], "ICOBI": [0.878, 0.846]}}, {"atoms": "2 Si, bonded to 1 O of the added atoms", "rise_Å": 0.37, "Bader_charge_e": [0.5, 1.46], "change_of_Löwdin_charge_e": 0.55, "back_bonds_an_atom": {"before": 3.5, "kept": 1.5, "broken": 2.0, "new": {"Ge": 1.0}}, "kept_back_bonds": {"to": "Ge, Si", "length_Å": [2.369, 2.396], "ICOHP_eV": [-5.54, -5.45], "ICOBI": [0.902, 0.862]}}, {"atoms": "2 Si, bonded to 2 O of the added atoms", "rise_Å": -0.08, "Bader_charge_e": [0.17, 1.93], "change_of_Löwdin_charge_e": 1.02, "back_bonds_an_atom": {"before": 4.0, "kept": 2.0, "broken": 2.0}, "kept_back_bonds": {"to": "Ge, Si", "length_Å": [2.387, 2.383], "ICOHP_eV": [-5.45, -5.59], "ICOBI": [0.909, 0.838]}}, {"atoms": "1 lifted Si, bonded to 2 O of the added atoms", "rise_Å": 4.26, "Bader_charge_e": [0.09, 3.21], "change_of_Löwdin_charge_e": 1.52, "back_bonds_an_atom": {"before": 4.0, "kept": 0.0, "broken": 4.0}}, {"atoms": "2 Si, bonded to 3 O of the added atoms", "rise_Å": 1.02, "Bader_charge_e": [0.52, 3.0], "change_of_Löwdin_charge_e": 1.36, "back_bonds_an_atom": {"before": 3.5, "kept": 0.5, "broken": 3.0}, "kept_back_bonds": {"to": "Ge", "length_Å": [2.405, 2.354], "ICOHP_eV": [-5.29, -5.95], "ICOBI": [0.878, 0.804]}}, {"atoms": "2 lifted Si, bonded to 3 O of the added atoms", "rise_Å": 3.08, "Bader_charge_e": [0.95, 3.3], "change_of_Löwdin_charge_e": 1.28, "back_bonds_an_atom": {"before": 3.0, "kept": 0.0, "broken": 3.0}}, {"atoms": "2 lifted Si, bonded to 4 O of the added atoms", "rise_Å": 2.0, "Bader_charge_e": [0.19, 3.36], "change_of_Löwdin_charge_e": 1.81, "back_bonds_an_atom": {"before": 4.0, "kept": 0.0, "broken": 4.0}}], "broken_back_bonds_in_the_cell": 26}, "levels_eV": {"about": "The edges are the highest filled and lowest empty levels on the mesh, from the vacuum over the top face. The whole slab's are often states of its untreated back, so the upper half's take only levels with a third or more of their weight above about the starting slab's middle, and can jump by 1 eV or more as a level crosses that share. They are a thin slab's, which may be surface states, and aren't the bulk's ionisation energy or electron affinity.", "edges": {"r²SCAN+rVV10": {"before": {"whole_slab": [-6.29, -5.0], "upper_half": [-6.29, -5.0]}, "after": {"whole_slab": [-6.26, -4.84], "upper_half": [-6.26, -4.84]}}, "HSE06": {"before": {"whole_slab": [-6.58, -4.89], "upper_half": [-6.58, -4.89]}, "after": {"whole_slab": [-6.52, -4.71], "upper_half": [-6.52, -4.71]}}}, "rise_of_the_vacuum_level_over_the_held_atoms'_potential": {"r²SCAN+rVV10": -0.05, "RPBE": -0.08, "rev-vdW-DF2": -0.06, "HSE06": -0.05}}, "other_structures": {"others_that_r²SCAN+rVV10_relaxed_to_within_0.01_to_0.2_eV_a_cell": 1, "some_with_other_sites_or_bonds (which needn't be the next lowest)": [{"r²SCAN+rVV10_energy_above_this_one_eV_a_cell": 2.01, "added_atoms": "8 O bonded to 2 Si; 4 O bonded to 2 Si, with at least one of those over 0.6 Å above it; 2 O bonded to 1 Ge and 1 Si; 2 O bonded to 1 Ge and 1 Si, with at least one of those over 0.6 Å above it. Broken bonds of the surface's own: 26. New ones: 8."}, {"r²SCAN+rVV10_energy_above_this_one_eV_a_cell": 3.75, "added_atoms": "6 O bonded to 2 Si, with at least one of those over 0.6 Å above it; 5 O bonded to 2 Si; 3 O bonded to 1 Ge and 1 Si; 2 O bonded to 1 Ge and 1 Si, with at least one of those over 0.6 Å above it. Broken bonds of the surface's own: 28. New ones: 10."}, {"r²SCAN+rVV10_energy_above_this_one_eV_a_cell": 3.76, "added_atoms": "7 O bonded to 2 Si, with at least one of those over 0.6 Å above it; 5 O bonded to 2 Si; 2 O bonded to 1 Ge and 1 Si; 2 O bonded to 1 Ge and 1 Si, with at least one of those over 0.6 Å above it. Broken bonds of the surface's own: 28. New ones: 10."}]}, "structure": {"about": "Relaxed in r²SCAN+rVV10, in Cartesian Å, and without its 32 deepest atoms.", "cell": [[11.067, 0.0, 0.0], [0.0, 11.067, 0.0], [0.0, 0.0, 31.0]], "added": ["O 0.43 8.51 14.86", "O 10.04 6.36 14.49", "O 9.10 8.69 13.72", "O 2.13 7.52 13.11", "O 8.14 5.70 12.78", "O 7.33 10.24 12.60", "O 10.57 4.76 12.48", "O 4.73 9.77 12.15", "O 9.75 9.96 11.53", "O 7.99 7.97 11.43", "O 6.01 6.18 11.36", "O 5.86 0.49 10.79", "O 8.29 5.71 10.12", "O 5.37 8.62 9.85", "O 3.37 10.20 9.78", "O 6.85 7.01 8.54"], "others": ["Cl 9.16 8.22 16.64", "Cl 3.28 9.02 15.44", "Si 9.99 7.94 14.83", "Cl 8.97 3.61 14.71", "Si 1.81 8.75 14.08", "Cl 5.40 1.12 13.73", "Cl 4.53 4.77 13.57", "Si 9.46 5.19 13.56", "Cl 1.62 10.47 12.98", "Si 8.55 9.22 12.31", "Si 5.90 10.90 12.26", "Si 4.56 5.51 11.66", "Ge 2.15 2.60 11.58", "Ge 2.94 7.30 11.51", "Cl 7.96 2.53 11.49", "Si 7.61 6.40 11.43", "Ge 0.60 4.57 11.14", "Si 4.14 9.17 10.76", "Ge 3.81 3.88 10.07", "Ge 1.22 6.65 9.94", "Ge 10.31 10.35 9.89", "Ge 6.96 1.50 9.84", "Ge 1.03 1.16 9.79", "Cl 10.00 3.84 9.35", "Ge 0.03 8.35 8.63", "Si 2.66 11.04 8.57", "Ge 5.44 2.87 8.57", "Ge 8.42 0.06 8.52", "Si 8.00 5.87 8.51", "Ge 2.72 5.39 8.47", "Si 5.74 8.15 8.35", "Si 0.15 2.57 8.14", "Si 6.90 4.20 7.22", "Ge 4.11 1.34 7.16", "Ge 9.68 6.94 7.16", "Si 1.43 9.64 7.15", "Ge 4.10 6.91 7.15", "Ge 6.94 9.74 7.08", "Si 9.64 1.38 6.98", "Si 1.43 4.12 6.94", "Ge 8.24 2.82 5.76", "Ge 0.04 11.04 5.74", "Ge 5.54 5.53 5.73", "Si 5.52 0.03 5.73", "Ge 2.73 8.29 5.72", "Si 0.01 5.55 5.71", "Si 8.30 8.29 5.70", "Si 2.80 2.73 5.66"]}, "run_times": ["r²SCAN+rVV10 relaxation of the starting surface in our DFT code, with other functionals' single points (80 atoms): 622 s on 16 vCPUs (AMD EPYC).", "r²SCAN+rVV10 relaxations of a gas in our DFT code, with other functionals' single points, 10 runs (1 to 3 atoms): 29 to 800 s each on 8 vCPUs (AMD EPYC).", "relaxations with the treatment undone, on the learned potential PET-MAD-S (1.6): 63 s on 16 vCPUs (AMD EPYC 9755).", "r²SCAN+rVV10 relaxations of the surfaces that products leave behind, in our DFT code, with other functionals' single points (78 atoms): 17,823 s on 16 vCPUs (AMD EPYC 9755).", "HSE06 single points in our DFT code, from r²SCAN+rVV10's states (78 atoms): 5,052 s on 32 vCPUs (AMD EPYC 9755).", "a look for atoms to remove, on the learned potential PET-MAD-S (1.6): 67 s on 16 vCPUs (Intel Xeon).", "basin hopping on the learned potentials PET-MAD-XS and PET-MAD-S (1.6), 4 runs (96 atoms): 1,787 to 6,257 s each on 16 vCPUs (AMD EPYC).", "random changes to structures, with no calculation: 5 s on 4 vCPUs (AMD EPYC).", "relaxations with a learned potential, and not DFT, 3 runs (96 atoms): 2 to 36 s each on one shared H100.", "r²SCAN+rVV10 relaxations of a coverage's candidates in our DFT code, with other functionals' single points, 3 runs (96 atoms): 1,795 to 10,342 s each on 16 vCPUs (AMD EPYC, Intel Xeon 6975P-C).", "r²SCAN+rVV10 relaxations of the surfaces that products leave behind, in our DFT code, with other functionals' single points (94 atoms): 7,461 s on 32 vCPUs (AMD EPYC 9755).", "HSE06 single points in our DFT code, from r²SCAN+rVV10's states (94 atoms): 184 s on one H100.", "a look for atoms to remove, on the learned potential PET-MAD-S (1.6): 87 s on 32 vCPUs (AMD EPYC 9755)."]}